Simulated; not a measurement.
{"title": "Later ligand exchange, on hydroxylated monoclinic HfO₂(-111), with 2.3 terminal OH and 2.3 bridging OH per nm²: first MgCp₂ binds at O–H and loses Cp as CpH; and in this step the grafted group loses Cp as CpH to another O–H", "sort": "later ligand exchange", "process": "Steps of this sort occur in a precursor's half-cycle of atomic layer deposition. These molecules and this surface are one of many combinations that were calculated for comparison, and need not be a working process.", "equation": "O–H* + O–Mg(C₅H₅)* → (O)₂Mg* + CpH", "notation": "A star marks what is bound to the surface. The atoms before a grafted atom count the surface's hydrogens that its ligands have taken, and it may be bonded to more. Cp is cyclopentadienyl.", "surface": "hydroxylated monoclinic HfO₂(-111), with 2.3 terminal OH and 2.3 bridging OH per nm², carrying the product of O–H* + MgCp₂ → O–Mg(C₅H₅)* + CpH. Its Mg atom is bonded to two O and one OH of the face's own", "molecules": ["MgCp₂, bis(cyclopentadienyl)magnesium", "CpH, cyclopentadiene"], "series": [{"series": "on several surfaces: first MgCp₂ binds at X–H and loses Cp as CpH; and in this step the grafted group loses Cp as CpH to another X–H", "what_changes": "the surface", "here": "hydroxylated monoclinic HfO₂(-111), with 2.3 terminal OH and 2.3 bridging OH per nm²"}, {"series": "on hydroxylated monoclinic HfO₂(-111), with 2.3 terminal OH and 2.3 bridging OH per nm²: MgCp₂ loses one Cp after another, the first as it arrives from the gas", "what_changes": "the number of ligands already lost", "here": 1}], "method": {"slab": "The slab was cut from the bulk crystal, with 3 trilayers, of which the lowest is held. Water was split on it, at places that were sought with the learned potential PET-MAD and ranked in r²SCAN+rVV10. Its back has the same ending, which is held too. The cell has r²SCAN+rVV10's own lattice constants. A terminal OH can lean over to bridge two Hf at almost no change of energy, so an adsorbate can move it. On the like face of ZrO₂ every OH is bridging. For this record DFT relaxed all but the 45 held atoms of the slab's 136 (Hf₃₆MgC₅H₁₆O₇₈), in a periodic cell of 11.87 by 12.09 Å at 114° (1.31 nm²) that is 27.5 Å high. Any DFT that went into making the slab beforehand, as for its lattice constants, was done in our DFT code, another plane-wave PAW code.", "dft": "Plane-wave PAW DFT in VASP 6.6.1, with a cutoff of 500 eV, the Γ point alone, Gaussian smearing of 0.01 eV and a dipole correction. Each gas is one molecule in a box, at the same cutoff. The PAW datasets are VASP's C_GW_new, H_GW, Hf_sv_GW, Mg and O_GW_new, whose projectors are applied in real space on slabs. Structures were converged on r²SCAN+rVV10's own forces, to 0.03 eV/Å unless a doubt says otherwise, by our optimiser, in which a learned potential only chooses the next point. Each energy is then a single point from a fresh start, with its total moment held at a whole number. Where a closed shell on a slab had orbitals that polarise easily, or a narrow gap, a start with opposed moments was tried too, and a triplet if that won, if the gap was narrow or, in r²SCAN+rVV10, if one atom had filled and empty levels close together. A molecule with a small gap was tried at other total moments. Other methods began from r²SCAN+rVV10's moments, and on a slab kept an open shell's total. The lowest state is given, and that search can miss a lower one. The values in HSE06-D3(BJ), rev-vdW-DF2 and RPBE are such single points on r²SCAN+rVV10's structures, and not those methods' own minima or saddles. RPBE has no dispersion term, so can put a state that dispersion binds, as it does a large adsorbed molecule, far too high. Short launches in RPBE start each run, seed its spins, and print the charges of r²SCAN+rVV10's orbitals, which they then hold still. Their energies and forces, of which VASP can warn, aren't used.", "search": "Paths were searched with the potential PET-MAD (PET-MAD-S 1.6, learned from r²SCAN without spin), with D3(BJ) added. From 8 choices of reacting atoms it relaxed 224 poses with the bonds half made, tried to climb from 32 of them to saddles, and drove the bonds from 20 other starts, and found 51 paths, repeats included. The choices were of these sorts: at an OH bonded to one Hf and one Mg, with that group's own hydrogen; with the proton of an OH bonded to one Hf, the Mg keeping the bonds that it has; with the proton of an OH bonded to two Hf, the Mg keeping the bonds that it has. A second learned potential made 161 further searches for saddles. The path that is given began as the second potential's proposal. 6 of the lowest paths were then tried in DFT. The record gives one that runs downhill from the gas if there is one, and otherwise the lowest, preferring those without side reactions. Each saddle has a negative curvature in DFT, and was followed down on both sides. A lower path, or another reaction altogether, may exist.", "zero_point_terms": "They are harmonic, from the vibrations of 15 atoms at and around the reacting bonds, with all the others held. Each is for r²SCAN+rVV10's own states, and needn't suit a method whose value is between others. DFT's are from central differences of 0.03 Å, which soften the turning of an X–H, so that a free H₂'s or HF's reads up to about 200i cm⁻¹. "}, "known_errors": ["This sort of step missed our check against measurements. Against 4 measured apparent activation energies, of silanes with silica's OH and of water with Al–CH₃, with zero-point terms added, r²SCAN+rVV10 was off by 0.27 eV on average (31% of their mean size), and too low in 2. On the same structures the error was 0.26 eV (30%) in HSE06-D3(BJ), 0.28 eV (33%) in rev-vdW-DF2, 0.48 eV (56%) in RPBE. Of 5 differences over 0.3 eV between those cases, r²SCAN+rVV10 had the right sign in 3, and was off by 0.45 eV (55%) on average. One reference was measured in supercritical CO₂, and one is our slope through two measured rates. No barrier of a metal precursor, or on a nitride, was checked. As a rough test of energies, one molecule's ligand exchanges in r²SCAN+rVV10 released this share of a whole cycle's measured heat, which includes the film's condensation: 72% for Al₂O₃. These checks, and any counts of repeated searches, are from calculations in our DFT code, another code. On our DFT code's structures for 81 cases, VASP's barriers and energies differed from that code's by a mean 0.016 eV in r²SCAN+rVV10 (1.4% of their mean size), by 0.009 eV or less in HSE06-D3(BJ) and RPBE (under 1%), and by 0.031 eV in rev-vdW-DF2 (3%). In the 38 quickest of 64 cases that were repeated whole, r²SCAN+rVV10's values differed by a median 0.013 eV (1%). But three of those searches ended with another path or site, and had values up to fourfold, or 1.5 eV, apart.", "In 97 random steps of this kind, searched with one potential, a second search with twice the tries found a path more than 0.1 eV lower, or one with no barrier, in 16, where barriers averaged 0.9 eV. Three slower ones hadn't ended, and neither search can find a mechanism that wasn't among its routes.", "In our DFT code, a finer k-mesh moved barriers and reaction energies by under 0.01 eV on average (under 1%), and by 0.17 eV at most.", "Energies are electronic ones, extrapolated to no smearing, with no zero-point, thermal or entropy terms and no spin–orbit coupling. They hold for this slab and coverage, and the slab's size wasn't varied for this case."], "reacting_bonds": {"site_and_mechanism": "with the proton of an OH bonded to one Hf, the Mg keeping the bonds that it has", "bonds_to_form": ["H125–C128"], "bonds_to_break": ["O122–H125"], "bonds_free_to_break_or_stay": ["Mg126–C127", "Mg126–C128", "Mg126–C129", "Mg126–C130", "Hf107–C131", "Mg126–C131"]}, "outcome": "One saddle was found on the path. The path's largest rise is from the surface before the step to the products apart.", "values": [{"quantity": "barrier", "definition": "The energy of the saddle less that of the surface before the step. The path itself starts 0.09 eV above the latter, and no barrier between those two was calculated.", "eV": {"r²SCAN+rVV10": 1.25, "HSE06-D3(BJ)": 1.41, "rev-vdW-DF2": 1.05, "RPBE": 0.94}, "agreement": "The slab's 3 methods with dispersion span 0.36 eV, or 29% of r²SCAN+rVV10's value.", "zero_point_term_to_add_eV": {"r²SCAN+rVV10": -0.07}}, {"quantity": "reverse barrier", "definition": "The energy of the saddle less that of the path's end.", "eV": {"r²SCAN+rVV10": 0.01, "HSE06-D3(BJ)": 0.04, "rev-vdW-DF2": 0.02, "RPBE": 0.05}, "agreement": "The slab's 3 methods with dispersion span 0.03 eV.", "zero_point_term_to_add_eV": {"r²SCAN+rVV10": -0.06}}, {"quantity": "largest rise", "definition": "Each method's own largest rise from one state to a later one, between the reactants and the products, among the states that it calculated. In r²SCAN+rVV10 it's from the surface before the step to the products apart.", "eV": {"r²SCAN+rVV10": 2.54, "HSE06-D3(BJ)": 2.7, "rev-vdW-DF2": 2.18, "RPBE": 1.39}, "agreement": "The slab's 3 methods with dispersion span 0.52 eV, or 20% of r²SCAN+rVV10's value.", "zero_point_term_to_add_eV": {"r²SCAN+rVV10": -0.01}}, {"quantity": "reaction energy", "definition": "The energy of the products apart less that of the surface before the step. It's negative where the step releases energy. The surface after was relaxed from this path's end, and may not be in its lowest form.", "eV": {"r²SCAN+rVV10": 2.54, "HSE06-D3(BJ)": 2.7, "rev-vdW-DF2": 2.18, "RPBE": 1.39}, "agreement": "The slab's 3 methods with dispersion agree on the sign, and span 0.52 eV, or 20% of r²SCAN+rVV10's value. RPBE, without dispersion, has the same sign as r²SCAN+rVV10.", "zero_point_term_to_add_eV": {"r²SCAN+rVV10": -0.01}}, {"quantity": "reaction energy before anything leaves", "definition": "The energy of the path's end less that of the surface before the step.", "eV": {"r²SCAN+rVV10": 1.24, "HSE06-D3(BJ)": 1.37, "rev-vdW-DF2": 1.03, "RPBE": 0.89}, "agreement": "The slab's 3 methods with dispersion agree on the sign, and span 0.34 eV, or 27% of r²SCAN+rVV10's value. RPBE, without dispersion, has the same sign as r²SCAN+rVV10.", "zero_point_term_to_add_eV": {"r²SCAN+rVV10": -0.01}}, {"quantity": "desorption energy of what leaves", "definition": "The energy of the products apart less that of the path's end. It includes the surface's relaxation afterwards, and no barrier to it was searched for.", "eV": {"r²SCAN+rVV10": 1.3, "HSE06-D3(BJ)": 1.33, "rev-vdW-DF2": 1.15, "RPBE": 0.49}, "agreement": "The slab's 3 methods with dispersion agree on the sign, and span 0.18 eV, or 14% of r²SCAN+rVV10's value. RPBE, without dispersion, has the same sign as r²SCAN+rVV10.", "zero_point_term_to_add_eV": {"r²SCAN+rVV10": 0.0}}], "rate_constants": {"about": "log₁₀ of rates in s⁻¹ over one saddle at one site, by harmonic transition-state theory. Each takes its method's energies, and r²SCAN+rVV10's quantum vibrations of the atoms that the zero-point terms cover, with those under 50 cm⁻¹ raised to that. The spread is that of the methods with dispersion. It isn't the whole error, since tunnelling, other paths, anharmonic motion and the other atoms' entropy are left out. None is given where a barrier is too low for the theory, or from a molecule that the method binds by under 3kT. They haven't been checked against measurements, and aren't rates of growth or etching.", "tables": [{"of": "From the surface before the step over the saddle. The products lie above this saddle, so the whole step can be far slower.", "rates": [{"celsius": 100, "log10_per_second": {"r²SCAN+rVV10": -3.7, "HSE06-D3(BJ)": -5.9, "rev-vdW-DF2": -1.1, "RPBE": 0.4}, "spread_in_decades": 4.8}, {"celsius": 200, "log10_per_second": {"r²SCAN+rVV10": -0.3, "HSE06-D3(BJ)": -2.1, "rev-vdW-DF2": 1.7, "RPBE": 2.9}, "spread_in_decades": 3.8}, {"celsius": 300, "log10_per_second": {"r²SCAN+rVV10": 1.8, "HSE06-D3(BJ)": 0.4, "rev-vdW-DF2": 3.5, "RPBE": 4.5}, "spread_in_decades": 3.1}, {"celsius": 400, "log10_per_second": {"r²SCAN+rVV10": 3.3, "HSE06-D3(BJ)": 2.1, "rev-vdW-DF2": 4.8, "RPBE": 5.6}, "spread_in_decades": 2.7}]}]}, "notes": ["HSE06-D3(BJ)'s exact exchange is on VASP's coarser grid (PRECFOCK = Fast). "], "states": {"about": "All of these are r²SCAN+rVV10's, unless a key names another method. An atom's number is its place in the cell, and a bonded neighbour is any atom within about 1.3 times the sum of the covalent radii, which at a saddle can be a mere contact. Energies count from the surface before the step, with any arriving gas far away. An imaginary wavenumber is from DFT's curvature along a direction that the optimiser's model gave, so its size is roughly a lower limit. A slab's gap and edges are those of the whole thin slab at its k-points, surface states and underside included, so they aren't the material's own. Where a molecule has no bound empty level, its LUMO is a state of its box. The dipole is the whole cell's, and is positive where its positive end is on top. Bader's charges are from VASP's smooth valence density, in basins that critic2 found, and in tests lay up to 0.23 e from those of our DFT code (about 6% of Si's, and 10% of H's). Bader's charges are left out where their basins were doubtful, and on a slab with covalent bonds between like atoms, where their signs can mislead. Hirshfeld's are on another scale, and are usually several times smaller. ", "in_order": [{"state": "the surface before the step", "is": "a minimum", "energy_eV": 0.0, "lengths_Å": {"H125–C128": 6.36, "O122–H125": 0.96, "Mg126–C127": 2.48, "Mg126–C128": 2.37, "Mg126–C129": 2.33, "Mg126–C130": 2.39, "Hf107–C131": 2.87, "Mg126–C131": 2.46}, "bonded_neighbours_Å": {"Hf107": "O83 2.00, O116 2.09, O109 2.11, O85 2.16, O96 2.16, O114 2.25", "O122": "H125 0.96, Hf99 2.04", "H125": "O122 0.96", "Mg126": "O121 1.92, O116 1.96, O96 2.29, C129 2.33, C128 2.37, C130 2.39, C131 2.46, C127 2.48", "C127": "H132 1.08, C128 1.40, C131 1.42, Mg126 2.48", "C128": "H133 1.08, C127 1.40, C129 1.43, Mg126 2.37", "C129": "H134 1.08, C130 1.40, C128 1.43, Mg126 2.33", "C130": "H135 1.08, C129 1.40, C131 1.43, Mg126 2.39", "C131": "H136 1.09, C127 1.42, C130 1.43, Mg126 2.46"}, "hirshfeld_charges_e": {"O122": -0.37, "H125": 0.13, "Mg126": 0.44, "C127": -0.06, "C128": -0.09, "C129": -0.08, "C130": -0.07, "C131": -0.1}, "gap_eV": {"r²SCAN+rVV10": 3.71, "HSE06-D3(BJ)": 4.5}, "band_edges_from_the_vacuum_eV": {"r²SCAN+rVV10": {"highest_filled": -5.82, "lowest_empty": -2.11}, "HSE06-D3(BJ)": {"highest_filled": -6.25, "lowest_empty": -1.75}}, "dipole_e_Å": 0.05}, {"state": "the path's start", "is": "a minimum", "energy_eV": 0.09, "lengths_Å": {"H125–C128": 2.45, "O122–H125": 0.97, "Mg126–C127": 2.37, "Mg126–C128": 2.39, "Mg126–C129": 2.41, "Mg126–C130": 2.38, "Hf107–C131": 5.54, "Mg126–C131": 2.37}, "other_bonds_since_the_reactants": "Hf108–O122 and O113–Mg126 formed, and O96–Mg126 parted"}, {"state": "the saddle", "is": "a saddle", "energy_eV": 1.25, "lengths_Å": {"H125–C128": 1.21, "O122–H125": 1.53, "Mg126–C127": 2.61, "Mg126–C128": 2.82, "Mg126–C129": 2.76, "Mg126–C130": 2.47, "Hf107–C131": 5.28, "Mg126–C131": 2.38}, "angles_deg": {"O122–H125–C128": 170, "Mg126–C128–H125": 74}, "bonded_neighbours_Å": {"Hf107": "O83 1.97, O116 2.05, O96 2.08, O109 2.17, O85 2.18, O114 2.26", "O122": "Hf99 2.07, Hf108 2.17", "H125": "C128 1.21", "Mg126": "O116 1.92, O121 1.98, O113 2.02, C131 2.38, C130 2.47, C127 2.61", "C127": "H132 1.08, C131 1.37, C128 1.47, Mg126 2.61", "C128": "H133 1.10, H125 1.21, C129 1.47, C127 1.47", "C129": "H134 1.08, C130 1.37, C128 1.47", "C130": "H135 1.08, C129 1.37, C131 1.46, Mg126 2.47", "C131": "H136 1.08, C127 1.37, C130 1.46, Mg126 2.38"}, "bader_charges_e": {"Hf107": 2.64, "O122": -1.27, "H125": 0.33, "Mg126": 1.67, "C127": -0.04, "C128": -0.15, "C129": 0.0, "C130": -0.25, "C131": -0.29}, "hirshfeld_charges_e": {"O122": -0.46, "H125": 0.05, "Mg126": 0.44, "C127": -0.02, "C128": -0.07, "C129": -0.02, "C130": -0.06, "C131": -0.06}, "gap_eV": {"r²SCAN+rVV10": 3.6, "HSE06-D3(BJ)": 4.61}, "dipole_e_Å": 0.66, "other_bonds_since_the_reactants": "Hf108–O122 and O113–Mg126 formed, and O96–Mg126 parted"}, {"state": "the path's end", "is": "a minimum", "energy_eV": 1.24, "lengths_Å": {"H125–C128": 1.14, "O122–H125": 1.82, "Mg126–C127": 2.58, "Mg126–C128": 2.85, "Mg126–C129": 2.85, "Mg126–C130": 2.6, "Hf107–C131": 5.41, "Mg126–C131": 2.43}, "bonded_neighbours_Å": {"Hf107": "O83 1.96, O116 2.06, O96 2.08, O109 2.18, O85 2.18, O114 2.27", "O122": "Hf99 2.06, Hf108 2.16, Hf91 2.59", "H125": "C128 1.14", "Mg126": "O116 1.92, O121 1.96, O113 1.99, C131 2.43, C127 2.58, C130 2.60", "C127": "H132 1.08, C131 1.36, C128 1.49, Mg126 2.58", "C128": "H133 1.10, H125 1.14, C129 1.48, C127 1.49", "C129": "H134 1.08, C130 1.36, C128 1.48", "C130": "H135 1.08, C129 1.36, C131 1.47, Mg126 2.60", "C131": "H136 1.08, C127 1.36, C130 1.47, Mg126 2.43"}, "hirshfeld_charges_e": {"O122": -0.48, "H125": 0.05, "Mg126": 0.44, "C127": -0.02, "C128": -0.06, "C129": -0.01, "C130": -0.05, "C131": -0.04}, "gap_eV": {"r²SCAN+rVV10": 3.21, "HSE06-D3(BJ)": 4.26}, "dipole_e_Å": 0.86, "other_bonds_since_the_reactants": "Hf91–O122, Hf108–O122 and O113–Mg126 formed, and O96–Mg126 and Hf108–O113 parted"}, {"state": "the surface after the step", "is": "a minimum", "bonded_neighbours_Å": {"Hf107": "O83 1.95, O116 2.07, O96 2.09, O109 2.17, O85 2.18, O114 2.27", "O122": "Hf99 2.07, Hf108 2.15, Hf91 2.36", "Mg126": "O116 1.88, O121 1.91, O113 1.92"}, "bader_charges_e": {"Hf107": 2.64, "O122": -1.28, "Mg126": 1.67}, "hirshfeld_charges_e": {"O122": -0.52, "Mg126": 0.63}, "gap_eV": {"r²SCAN+rVV10": 4.17, "HSE06-D3(BJ)": 4.9}, "band_edges_from_the_vacuum_eV": {"r²SCAN+rVV10": {"highest_filled": -5.78, "lowest_empty": -1.61}, "HSE06-D3(BJ)": {"highest_filled": -6.47, "lowest_empty": -1.57}}, "dipole_e_Å": 0.63, "other_bonds_since_the_reactants": "Hf91–O122, Hf108–O122 and O113–Mg126 formed, and O96–Mg126 and Hf108–O113 parted"}, {"state": "the leaving gas", "is": "a molecule of C₅H₆", "lengths_Å": {"H125–C128": 1.1}, "bonded_neighbours_Å": {"H125": "C128 1.10", "C127": "H132 1.08, C131 1.35, C128 1.50", "C128": "H133 1.10, H125 1.10, C129 1.50, C127 1.50", "C129": "H134 1.08, C130 1.35, C128 1.50", "C130": "H135 1.08, C129 1.35, C131 1.46", "C131": "H136 1.08, C127 1.35, C130 1.46"}, "hirshfeld_charges_e": {"H125": 0.06, "C127": -0.05, "C128": -0.07, "C129": -0.05, "C130": -0.06, "C131": -0.06}, "homo_lumo_gap_eV": {"r²SCAN+rVV10": 4.14, "HSE06-D3(BJ)": 4.98}}]}, "structures": {"about": "Positions in Å of the reacting groups and the atoms that hold them, with the vacuum along +z. The slab is periodic in its plane, so two bonded atoms may be printed a cell apart. The minima and saddles are r²SCAN+rVV10's.", "the path's start": "O83 0.39 9.98 13.53; O85 -2.40 10.86 13.94; Hf91 2.10 9.11 14.45; O96 0.70 12.41 14.81; Hf99 2.09 5.72 14.72; Hf107 -0.54 10.78 15.09; Hf108 4.88 7.14 15.21; O109 -1.56 8.89 15.41; O114 -1.68 12.66 15.59; O116 1.06 9.95 16.02; O122 3.01 6.75 16.42; H125 2.61 7.47 16.92; Mg126 2.52 10.34 17.28; C127 1.73 9.90 19.47; C128 2.36 8.70 19.02; C129 3.74 8.98 18.85; C130 3.96 10.34 19.18; C131 2.71 10.90 19.57; H132 0.68 10.01 19.71; H133 1.88 7.74 18.91; H134 4.50 8.27 18.55; H135 4.92 10.85 19.17; H136 2.55 11.92 19.89", "the saddle": "O83 0.43 10.02 13.55; O85 -2.39 10.86 13.94; Hf91 2.12 9.07 14.49; O96 0.72 12.41 14.88; Hf99 2.09 5.78 14.76; Hf107 -0.54 10.78 15.08; Hf108 4.86 7.12 15.22; O109 -1.57 8.89 15.41; O114 -1.67 12.66 15.60; O116 1.05 9.92 16.06; O122 2.93 7.01 16.21; H125 2.90 7.68 17.58; Mg126 2.59 10.37 17.11; C127 1.88 8.91 19.16; C128 3.01 8.08 18.72; C129 4.18 8.96 18.86; C130 3.78 10.20 19.27; C131 2.33 10.17 19.47; H132 0.85 8.58 19.19; H133 3.09 7.09 19.17; H134 5.20 8.67 18.62; H135 4.41 11.06 19.44; H136 1.73 11.01 19.80", "the path's end": "O83 0.45 10.01 13.56; O85 -2.39 10.86 13.94; Hf91 2.14 9.04 14.54; O96 0.72 12.42 14.89; Hf99 2.09 5.79 14.75; Hf107 -0.53 10.78 15.08; Hf108 4.86 7.11 15.21; O109 -1.57 8.89 15.41; O114 -1.67 12.67 15.59; O116 1.04 9.92 16.08; O122 2.90 7.12 16.11; H125 3.04 7.83 17.78; Mg126 2.58 10.46 17.09; C127 2.08 9.14 19.25; C128 3.20 8.27 18.81; C129 4.39 9.17 18.88; C130 4.00 10.41 19.27; C131 2.55 10.39 19.51; H132 1.05 8.82 19.33; H133 3.30 7.37 19.43; H134 5.39 8.87 18.60; H135 4.64 11.27 19.40; H136 1.97 11.25 19.84"}, "run_times": ["search for the lowest product with the learned potential PET-MAD and D3(BJ), 2 runs (136 to 147 atoms): 394 to 844 s each on 16 vCPUs (AMD EPYC).", "first guesses at the step's saddles with the learned potential PET-MAD and D3(BJ), 2 runs (136 to 147 atoms): 835 to 988 s each on 16 vCPUs (AMD EPYC).", "relaxations with a learned potential, and not DFT, 2 runs (125 to 136 atoms): 13 to 47 s each on one shared H100.", "checks of the proposed structures with the learned potential PET-MAD and D3(BJ), 3 runs (136 to 147 atoms): 85 to 190 s each on 8 vCPUs (AMD EPYC).", "r²SCAN+rVV10 relaxation in VASP, with the learned potential PET-MAD choosing the steps (126 atoms): 1,140 s on 16 vCPUs (Intel Xeon).", "r²SCAN+rVV10 single point in VASP, after a rough start in RPBE, 13 runs (125 to 136 atoms): 349 to 1,166 s each on 32 vCPUs (AMD EPYC, Intel Xeon).", "r²SCAN+rVV10 relaxation of a molecule in VASP, with the learned potential PET-MAD choosing the steps, 4 runs (11 to 21 atoms): 173 to 1,974 s each on 8 vCPUs (AMD EPYC).", "r²SCAN+rVV10 single point of a molecule in VASP, after a rough start in RPBE, 3 runs (11 to 21 atoms): 129 to 213 s each on 8 vCPUs (AMD EPYC).", "r²SCAN+rVV10 relaxation in VASP, with the learned potential PET-MAD choosing the steps, 9 runs (125 to 136 atoms): 574 to 2,119 s each on 32 vCPUs (AMD EPYC, Intel Xeon).", "search for the step's paths with the learned potential PET-MAD and D3(BJ) (136 atoms): 4,744 s on 16 vCPUs (AMD EPYC).", "searches for saddles and their ends with a learned potential, and not DFT, 3 runs (136 atoms): 13 to 298 s each on one shared H100.", "turning groups about their bonds, with no energies: 4 s on 4 vCPUs (AMD EPYC).", "r²SCAN+rVV10 search for saddles and their ends in VASP, with the learned potential PET-MAD choosing the steps (136 atoms): 11,124 s on 32 vCPUs (Intel Xeon).", "rev-vdW-DF2 single point of a molecule in VASP, after a rough start in RPBE (11 atoms): 305 s on 8 vCPUs (AMD EPYC).", "RPBE single point of a molecule in VASP, after a rough start in RPBE (11 atoms): 97 s on 8 vCPUs (AMD EPYC).", "HSE06-D3(BJ) single point of a molecule in VASP, after a rough start in RPBE (11 atoms): 36 s on 8 vCPUs (AMD EPYC).", "rev-vdW-DF2 single point in VASP, after a rough start in RPBE, 4 runs (125 to 136 atoms): 423 to 1,190 s each on 16 vCPUs (AMD EPYC, Intel Xeon).", "RPBE single point in VASP, after a rough start in RPBE, 4 runs (125 to 136 atoms): 279 to 777 s each on 16 vCPUs (AMD EPYC).", "HSE06-D3(BJ) single point in VASP, after a rough start in RPBE, 4 runs (125 to 136 atoms): 1,074 to 2,030 s each on 32 vCPUs (AMD EPYC, Intel Xeon).", "r²SCAN+rVV10 force constants by finite differences in VASP, 4 runs (125 to 136 atoms): 4,366 to 12,568 s each on 32 vCPUs (AMD EPYC, Intel Xeon).", "r²SCAN+rVV10 force constants by finite differences in VASP (11 atoms): 4,549 s on 8 vCPUs (AMD EPYC)."]}